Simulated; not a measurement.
{"formula": "AgAlTeSe", "space_group": "I2_12_12_1", "property": "point defect", "of": {"defect": "Se vacancy"}, "method": {"name": "r²SCAN+rVV10 supercell at one k-point, searched from several starting structures in PBEsol, corrected for its size, and set against HSE06's band edges", "program": "VASP 6.6.1, with our DFT code for the band edges and the permittivity, and pydefect 0.10.1 for the correction", "known_error": "Seven anion vacancies' levels were 0.6 eV from measured ones on average; formation energies were 0.5 eV off for Schottky and Frenkel pairs, nearly all in halides, and a like calculation of neutral oxygen vacancies was 0.8 eV off."}, "notes": ["Charges from +2 to −2 were calculated, in a supercell of 48 atoms whose images lie 11.4 Å apart. There, at one mean-value k-point, away from Γ, VASP relaxed 13 defect structures with PBEsol, and then, with r²SCAN+rVV10, the best at each charge that the defect held. A relaxation stops, often at its first step in the second functional, once it is predicted to gain under 4 meV more in the first or 8 meV in the second, and that gain is counted. One that runs out of steps may have up to 50 meV left. The size correction (after Kumagai and Oba) uses a static permittivity of 8.8 to 9.2 by axis.", "Only the nearest neighbours are listed, so longer bonds may be left out.", "The remaining notes are on the crystal's structure and ground state.", "r²SCAN+rVV10 puts Cu's and Ag's filled d levels too high, so such a compound's gap is typically 0.6 to 1.1 eV too narrow, and can close.", "With spin–orbit coupling a gap in r²SCAN+rVV10 is usually too narrow, so it needn't be nearer the real one than the gap without."], "caution": "Some of these results are doubtful; see the notes after them.", "values": {"host_band_gap_eV": 2.07, "stable_charges": [2, 0, -1], "transition_levels": [{"charges": "+2/0", "above_valence_band_eV": 0.51, "below_conduction_band_eV": 1.56}, {"charges": "0/-1", "above_valence_band_eV": 1.66, "below_conduction_band_eV": 0.41}], "formation_energy_with_fermi_level_at_valence_band_top_eV": {"+2": 0.83, "+1": 2.24, "0": 1.84, "-1": 3.5, "-2": 5.63}, "formation_energy_with_fermi_level_in_mid_gap_eV": 1.84, "growth_for_these_energies": {"favours_the_defect": "most", "chemical_potentials_from_elements_at_0_K_eV": {"Se": -0.93}, "in_equilibrium_with": ["the phases into which the crystal would decompose, in its place", "elemental Ag", "solid AgAlTe₂ from the Materials Project", "solid Ag₂Te from our own calculations", "solid Al₂Se₃ (structure by analogy)"]}, "opposite_growth": {"chemical_potentials_from_elements_at_0_K_eV": {"Se": -0.68}, "in_equilibrium_with": ["the phases into which the crystal would decompose, in its place", "elemental Te", "solid AgAlTe₂ from the Materials Project", "solid Ag₂Te from our own calculations", "solid Al₂Se₃ (structure by analogy)"], "adds_to_formation_energy_eV": 0.25}, "unpaired_electrons": {"+2": 0, "0": 0, "-1": 1}, "capture_of_a_carrier": {"charge_before": -1, "captures": "hole", "zero_phonon_line_eV": 1.66, "relaxation_energy_eV": 0.19, "mean_phonon_energy_meV": 23, "huang_rhys_factor": 8.5, "classical_barrier_to_nonradiative_capture_eV": 2.82, "emission_peak_if_radiative_eV": 1.47, "emission_width_at_300_K_eV": 0.24}}, "structure": {"cell": {"a": 6.078, "b": 6.281, "c": 11.382}, "sites": [["Ag", "4c", 0, 0.25, 0.1107], ["Al", "4c", 0, 0.25, 0.6164], ["Te", "4a", 0.7328, 0, 0.25], ["Se", "4b", 0.25, 0.9593, 0]], "relaxed_in": "r²SCAN+rVV10", "starting_structure": "a calculated one, made by putting other elements into a structure from the Materials Project or the Crystallography Open Database and relaxing it with the learned potential PET-OMat"}, "ground_state": {"method": "r²SCAN+rVV10", "program": "our DFT code", "energy_above_hull_meV_per_atom": 27, "magnetic_order": "none"}, "notes_on_the_results": {"notes": ["Aligned by the mean electrostatic potential, HSE06's valence-band top lies 0.36 eV below r²SCAN+rVV10's, and its conduction-band bottom 0.14 eV above r²SCAN+rVV10's, whose gap is 1.57 eV with the supercell's settings. These values leave out spin–orbit coupling, which narrows the ground state's gap by 0.14 eV. Unless it is said below, a deep level stays put while those edges move, so its depth changes by that edge's shift.", "The level (+2/0) takes more than one electron at once (negative U), and there the charge +1 lies 0.90 eV higher.", "At a charge of +2, one Al atom nearby moves 1.2 Å away from the site, and then has 1 Se at 2.35 Å, 2 Te at 2.53 to 2.57 Å and 1 Ag at 2.82 Å, while one other Al atom moves 1.2 Å away from the site. At a charge of 0, one Ag atom nearby moves 1.5 Å towards the site, and then has 1 Ag at 2.64 Å, 2 Te at 2.80 to 3.14 Å and 2 Al at 2.83 Å, while one other Ag atom moves 1.5 Å towards the site. At a charge of −1, with one unpaired electron and 67% of the atoms' spin on two Al, two Ag and two Te, one Ag atom nearby moves 1.5 Å towards the site, and then has 1 Ag at 2.63 Å, 2 Al at 2.78 Å and 2 Te at 2.82 to 3.16 Å, while one other Ag atom moves 1.5 Å towards the site.", "These energies put the crystal 27 meV per atom above its competing phases of other formulas, which is within the functional's error, so it is taken as level with them, which narrows the chemical potentials' range or fixes them.", "At a charge of −1 the defect can capture a hole from the valence-band top, which frees 1.66 eV. The atoms then move, by 4.2 amu^½ Å in mass-weighted distance, and give 0.19 eV to phonons, so the emission peaks at 1.47 eV. Of that relaxation, 0.05 eV is the correction for the cell's size, mostly for the ions' polarisation beyond it. The motion and its forces are only those within the cell. By the forces that set off that motion, the phonons' mean energy is 23 meV, and so the Huang–Rhys factor is 8.5. That makes the band 0.15 eV wide at half its height in the cold, and 0.24 eV at 300 K. The two states' parabolas cross 2.8 eV up, which is the classical barrier to capture without light. Any error in HSE06's gap passes into these energies. Stiff modes rule the phonons' mean energy, so the Huang–Rhys factor is a lower bound. In our tests in GaN, this method's emission peaks were 0.15 to 0.9 eV too low.", "These further numbers aren't settled. At a charge of +1 the search for a trapped electron found one that is bound by 0.63 eV, but only 11% of it lies on its leading atom. The distortion that traps the electron costs 0.26 eV, so that its light would peak at 1.18 eV."]}, "run_times": {"this_property": ["Our DFT code, r²SCAN single point, 2 runs (8 atoms): 12 s (48 k-points) and 19 s (180 k-points) on 4 vCPUs (AMD EPYC).", "Our DFT code, r²SCAN single point with band energies, 2 runs (8 atoms, 48 k-points): 9 s (bands at 4 k-points) and 21 s (bands at 76 k-points) on 4 vCPUs (AMD EPYC).", "Our DFT code, HSE06 single point with band energies (8 atoms, 48 k-points, bands at 2 k-points): 57 s on 16 vCPUs (AMD EPYC).", "Our DFT code, r²SCAN single point with band energies (8 atoms, 5×5×5 k-mesh, bands at 4 k-points): 12 s on 4 vCPUs (AMD EPYC).", "Our DFT code, r²SCAN DFPT Γ-point phonons, permittivity and Born charges with their ground state (8 atoms, 72 k-points, 6×6×6 k-mesh for the density and further k-points of its own for the field's response): 56 s on 16 vCPUs (AMD EPYC).", "pydefect, finite-size charge corrections, 18 runs: 2 to 3 s each on 4 vCPUs (AMD EPYC), summing to 49 s.", "Its runs, timed or not, include those on the perfect crystal, and any on an element, but not those behind its hull of competing phases."]}}